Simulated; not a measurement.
{"formula": "PbCO3", "space_group": "Pnma", "property": "relaxed structure and ground state", "method": {"name": "AM05", "program": "VASP 6.6.1", "in_general": "The crystal is relaxed with density functional theory in VASP, a plane-wave PAW code, using AM05, a GGA functional, with spin. DFT starts from a learned potential's guess (PET-MAD or PET-OMat) where that lies near the starting structure, and from the starting structure too where the guess goes far. A few collinear magnetic orders are tried wherever a moment survives, and the relaxation keeps the starting symmetry unless such an order lowers it. All this is at 0 K, for perfectly ordered crystals, without zero-point energy, spin–orbit coupling, a Hubbard U or long-range dispersion forces. VASP gives the energies, forces and stresses, and our own optimiser moves the atoms and the cell, with the stress corrected for the finite cutoff.", "caveats": ["Spin–orbit coupling, which is left out, may narrow this gap. In our tests on 186 insulators with lead, pooled over methods from PBE and r²SCAN to hybrids and G₀W₀, it took 0.3 eV off the gap in the median, and up to 1.4."]}, "structure": {"cell": {"a": 6.196, "b": 5.178, "c": 8.491}, "sites": [["Pb", "4c", 0.2481, 0.25, 0.0828], ["C", "4c", 0.086, 0.25, 0.7383], ["O", "4c", 0.0941, 0.25, 0.586], ["O", "8d", 0.0884, 0.0339, 0.8144]], "relaxed_in": "AM05", "starting_structure": "a measured one from the Crystallography Open Database", "before_relaxation": {"space_group": "Pnma", "cell": {"a": 6.141, "b": 5.179, "c": 8.492}, "sites": [["Pb", "4c", 0.2456, 0.25, 0.083], ["C", "4c", 0.0872, 0.25, 0.7378], ["O", "4c", 0.0965, 0.25, 0.587], ["O", "8d", 0.0889, 0.0356, 0.814]]}}, "values": {"volume_Å3_per_atom": 13.62, "density_g_per_cm3": 6.51, "band_gap_eV": 3.4, "least_direct_gap_eV": 3.4, "magnetic_order": "none"}, "measured": ["Measured at an unlisted temperature: a = 6.141 Å, b = 5.179 Å and c = 8.492 Å (Chevrier et al., Zeitschrift für Kristallographie, 1992; COD 9008411). The relaxed volume is 0.9% larger. In the measured cell, the relaxed fractional coordinates put every atom within 0.02 Å of its measured place."], "notes_on_the_results": {"notes": ["Relaxed PbCO₃: space group Pnma, 20 atoms in the primitive cell, 13.62 Å³ per atom, 6.51 g/cm³", "Neighbours: Pb has 9 O at 2.58 to 2.77 Å. C has 3 O at 1.29 Å. O1 has 1 C at 1.29 Å and 3 Pb (1 at 2.58 and 2 at 2.77 Å). O2 has 1 C at 1.29 Å and 3 Pb (1 at 2.66, 1 at 2.70 and 1 at 2.72 Å). The shortest Pb–C distance is 3.08 Å.", "Elemental C couldn't be calculated in AM05, so there is no formation energy.", "Elemental O couldn't be calculated in AM05, so there is no formation energy.", "Magnetism: no moments survive from a start with parallel spins.", "Band gap (AM05): 3.40 eV, direct, at Γ. Spin–orbit coupling, which is left out, may narrow this gap. In our tests on 186 insulators with lead, pooled over methods from PBE and r²SCAN to hybrids and G₀W₀, it took 0.3 eV off the gap in the median, and up to 1.4."]}, "run_times": {"this_calculation": ["VASP, AM05 single point (20 atoms, 24 k-points, spin-polarised, light settings): 60 s on 32 vCPUs (AMD EPYC).", "The learned potential PET-OMat, finite-difference Hessian to precondition DFT's relaxation, 2 runs (20 atoms): 10 s each on 4 vCPUs (AMD EPYC).", "VASP, AM05 relaxation, 2 runs (20 atoms): 2.7 min (24 k-points, 5 steps) and 3.5 min (72 k-points, 3 steps) on 32 vCPUs (AMD EPYC).", "VASP, AM05 single point with band energies (20 atoms, 36 k-points, bands at 76 k-points): 1.8 min on 32 vCPUs (Intel Xeon).", "Together these used 4.8 vCPU-hours."]}}